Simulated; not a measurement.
{"formula": "Zr4C2BiP", "space_group": "P-6m2", "property": "plasma frequency and Fermi velocity", "method": {"name": "r²SCAN", "program": "The DFT code and BoltzTraP2 26.3.1", "known_error": "In our tests on 28 metals, its plasma frequencies missed the measured ones by 13% in the median and were mostly too high, most of all in the magnets Fe and FeSn, at 1.7 and 2.6 times the measured."}, "notes": ["BoltzTraP2 interpolated the bands from 120 irreducible k-points. The sums over the Fermi surface are at 300 K, without spin–orbit coupling. The plasma frequency is Drude's, unscreened. All electrons are taken to have one mean free path λ, which isn't calculated. Correlations that make electrons heavier are left out."], "structure": {"cell": {"a": 3.456, "c": 13.381}, "sites": [["Zr", "2g", 0, 0, 0.3674], ["Zr", "2h", "1/3", "2/3", 0.1819], ["C", "2i", "2/3", "1/3", 0.2709], ["Bi", "1a", 0, 0, 0], ["P", "1d", "1/3", "2/3", 0.5]], "relaxed_in": "r²SCAN", "starting_structure": "a calculated one from the Open Quantum Materials Database"}, "values": {"plasma_frequency_eV": 3.52, "rms_fermi_velocity_1e5_m_per_s": 4.13, "resistivity_times_mean_free_path_1e-16_ohm_m2": 18.1, "lowest_plasma_frequency_eV": 1.46, "highest_plasma_frequency_eV": 4.19, "resistivity_times_mean_free_path_along_best_axis_1e-16_ohm_m2": 13.1, "resistivity_times_mean_free_path_along_worst_axis_1e-16_ohm_m2": 74.8}, "ground_state": {"method": "r²SCAN", "program": "dft", "energy_above_hull_meV_per_atom": 58, "magnetic_order": "none"}, "notes_on_the_results": {"notes": ["The plasma frequency is 4.19 eV in the ab plane and 1.46 along c, with a root mean square of 3.52. On their own k-mesh, these sums have 0.48 states per eV and atom at the Fermi level.", "The resistivity times λ is 13.1 × 10⁻¹⁶ Ω m² in the ab plane and 74.8 along c, with a harmonic mean of 18.1."]}, "run_times": {"this_property": ["r²SCAN single point with band energies, 2 runs (8 atoms, 363 k-points): 17 s (bands at 72 k-points) and 23 s (bands at 120 k-points) on 4 vCPUs (AMD EPYC).", "r²SCAN single point with band energies (8 atoms, 363 k-points, bands at 320 k-points): 13 s on 16 vCPUs (AMD EPYC).", "BoltzTraP2, band interpolation and Boltzmann transport, 2 runs (8 atoms, 7 bands): 4 s (72 irreducible k-points) and 4 s (120 irreducible k-points) on 4 vCPUs (Intel Xeon).", "Together these used 6.7 vCPU-minutes."]}}